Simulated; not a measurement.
{"formula": "Y4CoIn", "space_group": "F-43m", "property": "magnetic moments under pressure", "method": {"name": "r²SCAN, from cells of slightly less and more volume with the shape and atoms relaxed, at 0 K", "program": "dft", "known_error": "In our tests of r²SCAN on three strongly magnetic metals, the net moment's fall with pressure was within 12% of the measured one in two of them, but three times too small in YFe₂, and in 29 crystals whose d ln m/d ln V was 1 or more, another meta-GGA found no magnetic order in half, and typically differed by a factor of two in the rest."}, "notes": ["The remaining notes are on the crystal's structure and ground state.", "r²SCAN puts the magnetic metals Cr, Fe and Co too low in energy beside many of their compounds, so one that has been made can seem unstable, most of all where that element is among its competing phases.", "r²SCAN can give a metal moments that are too large, or that the real one lacks, and can choose the wrong order."], "caution": "The crystal's structure or ground state is in some doubt; see the notes after the results.", "values": {"log_moment_slope_with_log_volume": 5.52, "hydrostatic_bulk_modulus_GPa": 53.4}, "structure": {"cell": {"a": 13.574}, "sites": [["Y", "16e", 0.0987, 0.0987, 0.0987], ["Y", "24f", 0.3096, 0, 0], ["Y", "24g", 0.5597, 0.25, 0.25], ["Co", "16e", 0.8903, 0.8903, 0.8903], ["In", "16e", 0.3325, 0.3325, 0.3325]], "relaxed_in": "r²SCAN", "starting_structure": "a calculated one from the Alexandria database"}, "ground_state": {"method": "r²SCAN", "program": "dft", "energy_above_hull_meV_per_atom": 40, "magnetic_order": "antiferromagnetic"}, "notes_on_the_results": {"notes": ["With 2% less and more volume (steps of 0.02 in ln V), and the shape and atoms relaxed, in the same magnetic order, the pressure changes by +1.10 and −1.03 GPa, which is a bulk modulus of 53.4 GPa.", "The integral of the spin density's size, which is 0.38 μB per atom, changes by −12.08% when squeezed and by +10.00% when stretched, so d ln m/d ln V is 5.52.", "The remaining notes are on the crystal's structure and ground state.", "In its magnetic order, a distortion shifts atoms by up to 0.01 Å, which is averaged out in the structure that is given."]}, "run_times": {"this_property": ["r²SCAN relaxation in a fixed cell, 5 runs (48 atoms, 72 k-points, spin-polarised): from 5.7 min (1 step) to 28 min (3 steps) on 16 vCPUs (Intel Xeon), summing to 64 min."]}}